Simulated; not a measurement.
{"material": "amorphous Hf₃₈La₃₁Zr₂₂Ta₉ oxide", "family": "amorphous high-κ oxides", "design": {"base": "Hf", "second": "La", "second_percent": 31, "third": "Zr", "third_percent": 22, "fourth": "Ta", "fourth_percent": 9, "nitrogen": 0}, "nominal_atomic_percent": {"Hf": 13.15, "La": 10.73, "O": 65.4, "Ta": 3.11, "Zr": 7.61}, "method": "One cell of this glass, which learned potentials quenched from the melt and DFT then relaxed. One cell's values scatter about the glass's. Springs kept the hot anions from pairing. So fast a quench leaves more disorder than a real glass has, and the composition may really crystallise or unmix. VASP then calculated the cells in r²SCAN+rVV10 at one k-point, without spin. A cell counts as relaxed if no force is over 0.15 eV/Å. A learned potential proposes how the ions follow a strain or a field, and directions in which it slides are pinned. That can leave one cell's modulus a fifth too high. The moduli are Voigt's averages, an upper bound. Neighbours are counted within 1.32 times the cation's usual distance to its three nearest anions, and their means are over the cations. The mean bond length averages each kind of bond's median. The formation energy is from the elements' crystals and molecules, whose runs had their own cutoff and k-meshes, with no correction. The electrons' responses are plain r²SCAN's. The spectrum is of independent electrons on a finer mesh, with the empty bands raised by HSE06's shift. Tauc's line is fitted where α is 30,000 to 200,000 per cm, and no gap is given where it ends well below the cells' lowest transitions. The index is at 633 nm, from ε∞ in a finite field, with that spectrum's dispersion.", "check_against_measurements": {"summary": "Against measurements on dense films and bulk glasses of oxides and oxynitrides, this method's mean error, and its root-mean-square error in a change, were: density 1% low and 5% (45 cases); Young's modulus 18% low and 21% (29 cases); index 1% high and 3% (34 cases); dielectric constant κ 3% low and 37% (76 cases); Tauc gap 13% low and 23% (31 cases, and 1 with no value). Over amorphous materials of all sorts, they were 1% high and 2% for 50 bond lengths, and 1% high and 13% for 53 coordination numbers. No formation energy or thermal conductivity was compared.", "properties": {"density": {"bar": "met", "least_change_taken_as_resolved": "12%"}, "Young's modulus": {"bar": "missed, with an error in a change of 21% (23% among films), against a bar of 11% and 64% for predicting no change", "least_change_taken_as_resolved": "26%"}, "refractive index": {"bar": "missed, with an error in a change of 4.1% among films, against a bar of 3.5% and 19% for predicting no change", "least_change_taken_as_resolved": "7%"}, "dielectric constant κ": {"bar": "missed, with an error in a change of 37% (45% among films), against a bar of 15% and 90% for predicting no change", "least_change_taken_as_resolved": "57%"}, "Tauc gap": {"bar": "missed, with an error in a change of 23%, against a bar of 9% and 39% for predicting no change", "least_change_taken_as_resolved": "26%"}, "mean bond length": {"bar": "missed, with an error in a change of 2.7% among films, against a bar of 2% and 22% for predicting no change", "least_change_taken_as_resolved": "4%"}, "mean coordination number": {"bar": "missed, with an error in a change of 13% (15% among films), against a bar of 10% and 69% for predicting no change", "least_change_taken_as_resolved": "17%"}}}, "known_limit": "In the comparison with measurements, five of nine films with much La or Zr had a calculated κ of 1.6 to 1.8 times the measured one, though two of LaLuO₃ had a third too little. So a rise in κ that comes from adding either may not be real.", "atoms_in_the_cell": {"Hf": 13, "La": 11, "O": 66, "Ta": 3, "Zr": 8}, "density_g_per_cm3": 7.314, "youngs_modulus_gpa": 119.089, "mean_coordination": 6.629, "mean_bond_length_angstrom": 2.241, "formation_energy_ev_per_atom": -3.69, "static_dielectric_constant": 21.269, "refractive_index": 2.082, "tauc_gap_ev": 5.21, "bulk_modulus_gpa": 106.362, "shear_modulus_gpa": 45.336, "electronic_dielectric_constant": 4.203, "hse06_gap_between_levels_at_gamma_ev": 5.076, "failures": [], "structure_from_the_learned_potential": {"cubic_cell_side_angstrom": 11.225, "positions_angstrom": {"Hf": [[10.399, 10.362, 7.968], [10.478, 9.681, 4.514], [10.78, 4.415, 3.454], [5.161, 10.228, 9.749], [1.47, 1.191, 3.3], [11.145, 6.034, 10.705], [2.897, 0.928, 0.217], [8.116, 0.072, 10.824], [7.624, 3.815, 2.588], [5.344, 5.307, 8.657], [4.075, 10.195, 5.16], [8.624, 6.397, 4.949], [10.89, 5.407, 6.869]], "La": [[0.339, 9.518, 0.491], [2.224, 4.219, 8.807], [10.069, 2.197, 6.193], [5.38, 1.877, 7.703], [1.776, 8.033, 7.787], [2.664, 3.958, 5.418], [1.808, 7.259, 4.06], [8.36, 7.866, 8.851], [2.745, 4.146, 1.557], [6.909, 9.099, 3.126], [5.225, 1.647, 3.363]], "O": [[3.565, 6.189, 8.993], [10.298, 11.065, 6.054], [0.352, 5.78, 8.707], [6.417, 3.49, 3.997], [8.085, 11.118, 4.206], [6.335, 1.089, 10.161], [3.809, 5.993, 4.976], [2.469, 0.011, 4.551], [4.42, 10.782, 0.42], [6.037, 9.279, 5.368], [9.142, 6.594, 6.841], [10.677, 6.425, 4.075], [4.538, 3.71, 9.945], [0.722, 3.679, 6.874], [5.741, 10.711, 7.867], [6.984, 3.931, 9.359], [10.055, 0.651, 0.794], [7.657, 1.44, 6.87], [5.037, 10.619, 3.197], [11.011, 8.721, 2.656], [9.744, 4.453, 5.277], [1.907, 2.308, 10.017], [5.31, 8.262, 1.272], [2.743, 1.905, 7.269], [3.793, 8.592, 3.818], [0.672, 8.795, 5.418], [9.476, 3.892, 7.817], [8.9, 2.065, 10.207], [4.503, 4.121, 7.284], [1.319, 2.101, 1.285], [1.247, 0.039, 10.474], [3.65, 0.515, 9.397], [2.398, 8.132, 1.384], [10.13, 7.678, 0.251], [10.837, 5.474, 1.528], [3.861, 8.73, 9.792], [5.189, 0.697, 5.596], [3.663, 8.659, 6.438], [1.365, 10.412, 7.779], [11.163, 1.258, 8.535], [1.565, 4.915, 3.422], [0.451, 2.663, 4.295], [2.242, 10.979, 1.801], [7.976, 10.592, 1.489], [9.63, 10.465, 9.849], [4.315, 5.913, 0.878], [9.1, 5.727, 10.021], [10.684, 8.475, 8.262], [1.378, 6.188, 6.231], [6.091, 6.661, 7.38], [6.72, 6.798, 4.512], [10.752, 3.805, 10.469], [4.297, 2.303, 0.981], [8.939, 8.295, 4.193], [8.723, 5.409, 3.066], [7.041, 9.669, 10.185], [7.183, 2.024, 1.599], [3.073, 2.55, 3.489], [9.397, 2.824, 2.89], [10.824, 0.152, 3.348], [1.227, 7.725, 10.272], [8.457, 9.709, 7.387], [1.871, 5.339, 10.996], [6.312, 6.672, 10.15], [6.654, 4.632, 0.973], [7.716, 7.278, 1.592]], "Ta": [[6.145, 6.591, 0.74], [8.926, 3.902, 9.527], [1.918, 0.819, 8.514]], "Zr": [[5.127, 7.258, 5.707], [9.766, 7.129, 2.182], [11.084, 1.794, 10.702], [3.767, 9.517, 1.962], [8.994, 0.799, 2.581], [3.079, 7.179, 10.858], [5.935, 2.852, 11.07], [7.189, 10.818, 6.309]]}}, "structure_relaxed_by_dft": {"cubic_cell_side_angstrom": 11.193, "positions_angstrom": {"Hf": [[10.378, 10.332, 7.953], [10.432, 9.654, 4.509], [10.75, 4.407, 3.446], [5.136, 10.201, 9.712], [1.463, 1.182, 3.283], [11.106, 6.025, 10.684], [2.889, 0.929, 0.209], [8.075, 0.068, 10.803], [7.627, 3.801, 2.557], [5.348, 5.3, 8.617], [4.083, 10.173, 5.158], [8.584, 6.371, 4.951], [10.854, 5.396, 6.858]], "La": [[0.334, 9.495, 0.498], [2.23, 4.219, 8.782], [10.023, 2.194, 6.164], [5.357, 1.891, 7.69], [1.787, 7.998, 7.789], [2.647, 3.942, 5.398], [1.812, 7.252, 4.071], [8.344, 7.856, 8.852], [2.727, 4.132, 1.557], [6.879, 9.062, 3.118], [5.216, 1.647, 3.348]], "O": [[3.572, 6.177, 8.986], [10.241, 11.039, 6.042], [0.351, 5.761, 8.692], [6.433, 3.478, 3.976], [8.066, 11.081, 4.207], [6.304, 1.072, 10.127], [3.794, 5.959, 4.928], [2.461, 11.176, 4.522], [4.403, 10.746, 0.414], [6.031, 9.255, 5.366], [9.115, 6.585, 6.838], [10.643, 6.402, 4.09], [4.509, 3.675, 9.889], [0.716, 3.672, 6.856], [5.716, 10.678, 7.83], [6.945, 3.914, 9.303], [10.028, 0.642, 0.806], [7.648, 1.456, 6.856], [5.019, 10.594, 3.196], [10.981, 8.705, 2.668], [9.691, 4.451, 5.263], [1.887, 2.302, 9.977], [5.271, 8.233, 1.233], [2.749, 1.906, 7.228], [3.846, 8.543, 3.811], [0.644, 8.767, 5.428], [9.447, 3.89, 7.792], [8.862, 2.047, 10.178], [4.49, 4.127, 7.242], [1.316, 2.091, 1.281], [1.242, 0.039, 10.429], [3.641, 0.521, 9.366], [2.384, 8.102, 1.409], [10.083, 7.666, 0.258], [10.798, 5.458, 1.531], [3.823, 8.71, 9.75], [5.188, 0.71, 5.574], [3.64, 8.618, 6.402], [1.376, 10.375, 7.747], [11.12, 1.249, 8.492], [1.556, 4.917, 3.394], [0.453, 2.661, 4.286], [2.232, 10.95, 1.797], [7.953, 10.542, 1.498], [9.608, 10.456, 9.827], [4.317, 5.862, 0.893], [9.067, 5.72, 9.994], [10.658, 8.446, 8.279], [1.396, 6.164, 6.235], [6.092, 6.629, 7.326], [6.69, 6.782, 4.452], [10.705, 3.795, 10.452], [4.289, 2.296, 0.976], [8.909, 8.266, 4.181], [8.696, 5.405, 3.056], [7.014, 9.634, 10.158], [7.182, 2.001, 1.584], [3.067, 2.534, 3.485], [9.386, 2.814, 2.886], [10.798, 0.158, 3.354], [1.227, 7.702, 10.266], [8.437, 9.694, 7.389], [1.865, 5.329, 10.974], [6.293, 6.654, 10.1], [6.673, 4.61, 0.932], [7.693, 7.263, 1.589]], "Ta": [[6.134, 6.566, 0.73], [8.895, 3.892, 9.503], [1.91, 0.822, 8.476]], "Zr": [[5.106, 7.231, 5.656], [9.734, 7.121, 2.191], [11.033, 1.776, 10.66], [3.754, 9.493, 1.96], [8.966, 0.794, 2.577], [3.078, 7.152, 10.849], [5.917, 2.849, 11.029], [7.184, 10.801, 6.286]]}}, "run_times": ["melt and quench on the learned potential PET-MAD-S 1.6 (with VASP's single points, to correct its pressure), 6 runs (98 to 104 atoms): 8,244 to 11,027 s each on 4 vCPUs (AMD EPYC).", "r²SCAN+rVV10 relaxation in VASP, 6 runs (98 to 104 atoms): 496 to 4,114 s each on 16 vCPUs (AMD EPYC).", "r²SCAN response to a field in VASP, 4 runs (98 to 101 atoms): 1,655 to 4,829 s each on 16 vCPUs (AMD EPYC, Intel Xeon).", "r²SCAN+rVV10 force constants in VASP, 4 runs (98 to 101 atoms): 764 to 1,169 s each on 16 vCPUs (AMD EPYC, Intel Xeon).", "r²SCAN+rVV10 elastic constants in VASP, 6 runs (98 to 104 atoms): 1,792 to 3,880 s each on 16 vCPUs (AMD EPYC).", "HSE06 levels in VASP, 4 runs (98 to 101 atoms): 226 to 486 s each on 16 vCPUs (AMD EPYC, Intel Xeon).", "r²SCAN optical spectrum in VASP, 4 runs (98 to 101 atoms): 1,035 to 1,663 s each on 16 vCPUs (AMD EPYC)."]}